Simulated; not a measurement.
{"formula": "Sc2C", "space_group": "R-3m", "property": "orbital make-up of the electronic states", "method": {"name": "r²SCAN, with Löwdin's projections of the states", "program": "our DFT code", "known_error": "In our tests on 61 crystals, our DFT code and VASP agreed within 0.05 eV on a centre and 1 point on a share nine times in ten, but another choice of orbitals often changes a share by 10 to 60% of itself, and typically moves a centre by 0.1 eV, or by 0.3 for an early metal's d and 0.7 for a metal's p."}, "notes": ["Our DFT code projects the states on free atoms' orbitals, made orthogonal by Löwdin's method, and our own script averages over energy, so counts and shares are approximate.", "A shell's centre is the mean energy of the middle 80% of its filled states, over all its element's atoms, and its marks are the means around their 10% and 90% points. Its count includes its share of the bonds, so a formally empty shell has one too.", "Energies are from the Fermi level, and states are counted down to −17 eV. A shell may have gaps between its marks, so its centre is a mean and needn't be a level. Weight in a distant band can pull a mark far out, and the centre too.", "Densities of states are of both spins, and are converged to about 5%, except beside narrow peaks and in dips. Those at the Fermi level are averaged over about 0.1 eV, so beside a steep edge they take in its tail.", "The rest of the states lies in shells that aren't named, such as most elements' outer s, or in no orbital, as between the atoms. Most metals' empty p shells aren't projected on, so their neighbours' counts and shares take in part of that weight.", "The d shell of Sc is wide enough to take in part of the neighbours' states, so its weight in the filled states and at the Fermi level can be too high."], "caution": "The crystal's structure or ground state is in some doubt; see the notes after the results.", "values": {"filled_shells": {"Sc 3d": {"electrons_per_atom": 1.7, "centre_eV": -1.89, "lower_mark_eV": null, "upper_mark_eV": -0.3}, "C 2p": {"electrons_per_atom": 3.5, "centre_eV": -2.37, "lower_mark_eV": -3.6, "upper_mark_eV": -1.4}}, "states_at_the_fermi_level_per_eV_per_atom": 0.54, "mean_states_per_eV_per_atom_in_ranges_from_the_fermi_level": {"−1.5 to 0 eV": 0.47, "−0.3 to 0 eV": 0.48, "0 to 0.3 eV": 0.55, "0 to 1.5 eV": 0.73}, "shares_at_the_fermi_level_percent": {"Sc 3d": 82, "C 2p": 2, "the rest": 16}, "states_at_the_fermi_level_per_eV_per_atom_of_its_element": {"Sc 3d": 0.67, "C 2p": 0.039}}, "structure": {"cell": {"a": 3.333, "c": 16.594}, "sites": [["Sc", "6c", 0, 0, 0.2593], ["C", "3a", 0, 0, 0]], "relaxed_in": "r²SCAN", "starting_structure": "a calculated one from the Open Quantum Materials Database"}, "ground_state": {"method": "r²SCAN", "program": "our DFT code", "energy_above_hull_meV_per_atom": 0, "magnetic_order": "ferromagnetic", "kind_of_order_is_decided_in_this_method": false}, "notes_on_the_results": {"notes": ["Part of Sc 3d lies far down, among the s bands, which pull its lower mark down to −6.4 eV, so that isn't given as a value.", "Within 1.5 eV of the Fermi level the density of states, per eV and atom and averaged over about 0.1 eV, is highest (1.20) at the lower end of that range. Within 1.5 eV of the Fermi level it is lowest (0.18) at −1.30 eV.", "The remaining notes are on the crystal's structure and ground state.", "Learned potentials relaxed some other structures of this formula and put them higher, and DFT didn't calculate them, so one may still be lower.", "The magnetic order is undecided, since the lowest states are too close to rank with confidence. DFT often gives a metal weak moments that the real one lacks, so this one's may not be real."]}, "run_times": {"this_property": ["Our DFT code, r²SCAN single point with density of states (3 atoms, 12×12×12 k-mesh, 23×23×23 k-mesh for the density of states, spin-polarised): 16 s on 16 vCPUs (AMD EPYC)."]}}